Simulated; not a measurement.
{"formula": "GaN", "space_group": "F-43m", "property": "the electronic and static permittivities, Born charges and optical vibrations at Γ", "method": {"name": "the dielectric response, starting from the crystal as relaxed in r²SCAN+D3", "program": "our DFT code", "run_in": "r²SCAN+D3", "as_run": ["Our DFT code calculated the response to a field and the vibrations at Γ by perturbation theory in r²SCAN+D3, for the relaxed crystal. The k-mesh may be coarse for the vibrations. It wasn't refined further, since a small error in their forces would change the static permittivity by under 4%."], "by_quantity": ["birefringence: r²SCAN+D3, of the electrons alone, at long wavelengths; in size", "refractive index: r²SCAN+D3, of the electrons alone, at long wavelengths"], "in_general": "Perturbation theory gives the electronic permittivity and, except in most magnets, the Born charges. Where it can't take the ground state's functional, another stands in. Harmonic vibrations give the ions' part. Against measurements, r²SCAN's electronic permittivity was typically 5% off (HSE06's 2%), at worst 31% high or 66% low, and the top frequency 3%. Across 120 crystals, r²SCAN's static permittivity was typically 4% off below 20, and 21% above. Our DFT code gives the electrons' response and force constants. A repeat uses VASP. Our own scripts take slopes where runs give only forces or Berry phases, impose symmetry and sum rules, find the modes, and apply Gonze and Lee's formulas."}, "caution": "Some of these results are doubtful; see the notes after them.", "values": {"electronic_permittivity": 5.46, "static_permittivity": 9.8, "refractive_index": 2.337, "birefringence": 0, "lowest_optical_vibration_at_Γ_in_cm⁻¹": 553, "highest_vibration_at_Γ_without_the_longitudinal_shift_in_cm⁻¹": 553, "highest_vibration_at_Γ_with_the_longitudinal_shift_in_cm⁻¹": 742}, "structure": {"cell": {"a": 4.485}, "sites": [["Ga", "4a", 0, 0, 0], ["N", "4c", 0.25, 0.25, 0.25]], "relaxed_in": "r²SCAN+D3", "starting_structure": "a calculated one from the Open Quantum Materials Database"}, "notes_on_the_results": {"notes": ["Our DFT code calculated the response to a field and the vibrations at Γ by perturbation theory in r²SCAN+D3, for the relaxed crystal. The k-mesh may be coarse for the vibrations. It wasn't refined further, since a small error in their forces would change the static permittivity by under 4%.", "Electronic permittivity ε∞, with the ions held: 5.46. Well below the gap and above the vibrations, the mean gives a refractive index of 2.337.", "Born charges in e, as means over directions: Ga +2.67, N −2.67.", "Static permittivity, with the ions free and the cell held: 9.81. The ions' part comes from the vibration at 553 cm⁻¹, whose kinetic energy is 83% N and 17% Ga.", "Optical vibrations at Γ, without the longitudinal shift, in cm⁻¹: 553* (×3). Those marked * are infrared-active. With the field that a long polar wave brings, the highest frequency in any direction is 742 cm⁻¹."]}, "run_times": {"this_calculation": ["Our DFT code, r²SCAN+D3 DFPT Γ-point phonons, permittivity and Born charges with their ground state (2 atoms, 9×9×9 k-mesh, 10×10×10 k-mesh for the field's response in a reduced basis): 30 s on 4 vCPUs (AMD EPYC)."]}}